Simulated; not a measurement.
{"formula": "KLuS2", "space_group": "P6_3/mmc", "property": "effective masses", "method": {"name": "r²SCAN+rVV10 without spin–orbit coupling or phonons, as the bare bands' conductivity masses, averaged over each edge's carriers at 300 K", "program": "The DFT code and BoltzTraP2 26.3.1", "known_error": "In our tests against HSE06 with spin–orbit coupling, r²SCAN's mean masses were 8% off for the electrons of 12 semiconductors and 13% off for the holes of nine, which were mostly too light."}, "notes": ["A carrier's mass is the harmonic mean over directions.", "The distance to the next band is the least at one k-point, among the states within 0.1 eV of the edge.", "Spin–orbit coupling splits a degenerate valence top, and can make the holes' density-of-states mass lighter.", "The remaining notes are on the crystal's structure and ground state.", "The gap in r²SCAN+rVV10 is typically 20 to 30% too narrow, by our tests."], "values": {"electron_mass_mₑ": 0.54, "electron_masses_by_direction_mₑ": {"in the ab plane": 0.49, "along c": 0.68}, "electron_density_of_states_mass_mₑ": 1.3, "effective_density_of_conduction_states_at_300_K_per_cm3": 3.8e+19, "conduction_bottom_at": "M", "distance_to_the_next_conduction_band_eV": 0.3, "hole_mass_mₑ": 0.91, "hole_masses_by_direction_mₑ": {"in the ab plane": 0.61, "along c": 38}, "hole_density_of_states_mass_mₑ": 2.7, "effective_density_of_valence_states_at_300_K_per_cm3": 1.1e+20, "valence_top_at": "Γ", "distance_to_the_next_valence_band_eV": 0.0}, "structure": {"cell": {"a": 3.925, "c": 14.573}, "sites": [["K", "2c", "1/3", "2/3", 0.25], ["Lu", "2a", 0, 0, 0], ["S", "4f", "1/3", "2/3", 0.6001]], "relaxed_in": "r²SCAN+rVV10", "starting_structure": "a calculated one from the Alexandria database"}, "ground_state": {"method": "r²SCAN+rVV10", "program": "dft", "energy_above_hull_meV_per_atom": 0, "magnetic_order": "none"}, "notes_on_the_results": {"notes": ["Two bands meet at the valence top, to within 5 meV."]}, "run_times": {"this_property": ["r²SCAN+rVV10 single point with band energies (8 atoms, 72 k-points, bands at 32 k-points): 8 s on 4 vCPUs (Intel Xeon).", "r²SCAN+rVV10 single point with band energies, 5 runs (8 atoms, 72 k-points): from 7 s (bands at 128 k-points) to 17 s (bands at 320 k-points) on 16 vCPUs (Intel Xeon), summing to 55 s.", "BoltzTraP2, band interpolation and Boltzmann transport (8 atoms, 7 bands, 517 irreducible k-points): 34 s on 4 vCPUs (AMD EPYC).", "Together these used 17 vCPU-minutes."]}}